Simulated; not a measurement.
{"formula": "NiRu2Ir3", "space_group": "P2_1/m", "property": "Mössbauer parameters", "of": {"nucleus": "193Ir"}, "method": {"name": "r²SCAN", "program": "dft", "known_error": "These runs use's own PAW data, which differ from the ground state's."}, "notes": ["Spin–orbit coupling is left out, which can move the gradients at and beside Ir. In our tests it moved some heavy elements' by next to nothing, and Bi's in Bi₂Se₃ by over half."], "values": {"sites": {"Ir1": {"isomer_shift_mm_per_s": 0.75, "quadrupole_splitting_mm_per_s": 0.96, "Vzz_1e21_V_per_m2": 6.04, "asymmetry": 0.45, "Vzz_axis": "at 50° to its shortest bond (to Ni)"}, "Ir2": {"isomer_shift_mm_per_s": 0.66, "quadrupole_splitting_mm_per_s": 0.48, "Vzz_1e21_V_per_m2": 3.05, "asymmetry": 0.43, "Vzz_axis": "at 75° to its shortest bond (to Ru)"}, "Ir3": {"isomer_shift_mm_per_s": 0.73, "quadrupole_splitting_mm_per_s": -0.83, "Vzz_1e21_V_per_m2": -5.32, "asymmetry": 0.3, "Vzz_axis": "at 37° to its shortest bond (to Ru)"}}, "mean_isomer_shift_mm_per_s": 0.71}, "structure": {"cell": {"a": 5.342, "b": 3.761, "c": 8.023, "beta": 90.43}, "sites": [["Ni", "2e", 0.1272, 0.25, 0.2514], ["Ru", "2e", 0.1197, 0.25, 0.5825], ["Ru", "2e", 0.6235, 0.25, 0.923], ["Ir", "2e", 0.1203, 0.25, 0.9137], ["Ir", "2e", 0.623, 0.25, 0.2483], ["Ir", "2e", 0.6294, 0.25, 0.5806]], "relaxed_in": "r²SCAN", "starting_structure": "a calculated one from the Alexandria database"}, "ground_state": {"method": "r²SCAN", "program": "dft", "energy_above_hull_meV_per_atom": 45, "magnetic_order": "none"}, "notes_on_the_results": {"notes": ["The parameters are for atoms at rest. Velocities are for the γ ray of 73 keV. The splitting has the sign of eQVzz, for the ground level's tabulated quadrupole moment Q of +751 mb (Stone, IAEA, INDC(NDS)-0833, 2021). A site's number counts its element's sites in the structure's order.", "By Löwdin's projections in the DFT code, Ir1's d orbitals hold 7.86 electrons, and dxy + dx²−y² − (dxz + dyz)/2 − dz² is −0.01, with z along the axis of Vzz; Ir2's d orbitals hold 7.87 electrons, and dxy + dx²−y² − (dxz + dyz)/2 − dz² is −0.08, with z along the axis of Vzz; Ir3's d orbitals hold 7.83 electrons, and dxy + dx²−y² − (dxz + dyz)/2 − dz² is 0.00, with z along the axis of Vzz. These counts move charge from anions to cations, so they compare only between sites with like neighbours, and to about 0.03 electron. A positive imbalance makes Vzz more positive, but uneven p orbitals, which aren't counted, often outweigh it.", "The isomer shift is against Ir metal, from the density at the nucleus by a straight line that is fitted to the measured shifts of 7 sites. So few sites make the known error itself unsure, and five of them are complex ions, which we calculated in salts of our own choice."]}, "run_times": {"this_property": ["r²SCAN single point with electric field gradients (12 atoms, 1,170 k-points): 27 s on 16 vCPUs (Intel Xeon).", "r²SCAN single point with electric field gradients on a coarser k-mesh as a check (12 atoms, 550 k-points): 2.4 min on 4 vCPUs (Intel Xeon).", "r²SCAN single point (12 atoms, 550 k-points): 35 s on 16 vCPUs (Intel Xeon).", "Together these used 26 vCPU-minutes."]}}